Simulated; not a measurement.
{"formula": "SmZnTl", "space_group": "P6_3/mmc", "property": "surface energy and work function", "of": {"face": "(2 0 -2 3)", "termination": "half a plane of Sm, with Zn at 0.13 Å beneath it as cut"}, "method": {"name": "r²SCAN on a slab", "program": "our DFT code", "known_error": "In our r²SCAN tests, work functions were 0.2 eV too low on average and up to 0.7 (37 faces of 16 crystals), and five elements' mean surface energies within 21% of measurement; compounds' are untested."}, "notes": ["The surface stress is rough: in our test on one face of a metal, it went from 0.8 to 1.9 N/m with the mesh and the thickness.", "The cut leaves half of one plane on each side, and a face that ends in a whole plane can have very different values.", "The cut breaks 14.3 Sm–Zn (3.30 Å), 12.1 Sm–Tl (3.30 Å), 6.6 Zn–Tl (2.69 Å) and 3.3 Sm–Sm (3.80 Å) bonds per nm², for the two new faces together.", "The slab is bare and stoichiometric. A learned potential (PET-OMat) chose its cut and starting positions, from which r²SCAN relaxed it, with its middle held. A reconstruction may have been missed, and no other thickness was tried.", "The values leave out spin–orbit coupling.", "The remaining notes are on the crystal's structure and ground state.", "A real form can lie above another if it is made at high pressure or temperature. DFT can also misrank two forms, as r²SCAN puts rutile above anatase, and hcp Co above bcc.", "Sm is calculated as trivalent, with its 4f electrons held in the core, so their moment and levels are left out. Its PAW file is pslibrary's, regenerated with an added f projector that was set by agreement with VASP.", "The ground state's values with spin–orbit coupling are our DFT code's without it, plus the changes that VASP finds in r²SCAN, since our DFT code can't add it with our PAW files that hold 4f electrons in the core."], "caution": "Some of these results are doubtful; see the notes after them.", "values": {"surface_energy_J_per_m2": 1.1, "work_function_eV": 3.47, "tensile_surface_stress_averaged_over_directions_N_per_m": 0.7, "outer_atoms_move_out_from_slab_middle_A": {"Sm": -0.31}}, "structure": {"cell": {"a": 4.667, "c": 7.591}, "sites": [["Sm", "2a", 0, 0, 0], ["Zn", "2c", "1/3", "2/3", 0.25], ["Tl", "2d", "1/3", "2/3", 0.75]], "relaxed_in": "r²SCAN", "starting_structure": "a calculated one from the Materials Project", "slab": {"atoms": 84, "thickness_A": 11.1, "surface_cell": {"a": 9.33, "b": 19.57, "gamma": 83.2}}}, "ground_state": {"method": "r²SCAN", "program": "our DFT code", "energy_above_hull_meV_per_atom": 48, "magnetic_order_without_4f_moments": "none"}, "notes_on_the_results": {"notes": ["Relaxed in a learned potential, the crystal itself gains a little by distorting, which may have lowered this surface energy by up to 0.09 J/m².", "Another cut of this face gives 1.03 J/m², as the mean of its two sides.", "Another cut of this face gives 1.07 J/m², as the mean of its two sides.", "The remaining notes are on the crystal's structure and ground state.", "The crystal lies 48 meV per atom above another structure of this formula, one from OQMD in space group P6_3mc."]}, "run_times": {"this_property": ["The learned potential PET-OMat, first guess at the structure, which DFT may not use (6 atoms): 9 s on 4 vCPUs (Intel Xeon).", "The learned potential PET-OMat, screening and relaxations of candidate slabs, 4 runs (at most 112 atoms): from 51 s (1 face) to 3.3 min (13 faces) on 16 vCPUs (Intel Xeon), summing to 6.5 min.", "Our DFT code, r²SCAN relaxation in a fixed cell, 7 runs (cell with vacuum): from 55 s (48 atoms, 15 k-points, 5 steps) to 6.6 min (60 atoms, 15 k-points, 9 steps) on 16 vCPUs (AMD EPYC), summing to 21 min.", "Our DFT code, r²SCAN single point, 11 runs: from 26 s (12 atoms, 756 k-points) to 4.0 min (84 atoms, 18 k-points, cell with vacuum) on 16 vCPUs (AMD EPYC), summing to 20 min.", "Our DFT code, r²SCAN single point (6 atoms, 1,512 k-points): 80 s on 4 vCPUs (AMD EPYC).", "Together these used 13 vCPU-hours.", "These runs were for 7 cuts of its faces together."]}}